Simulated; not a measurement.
{"formula": "RbSc3F10", "space_group": "Pmma", "property": "band gap under pressure", "method": {"name": "r²SCAN, from cells of slightly less and more volume with the shape and atoms relaxed, at 0 K", "program": "dft", "known_error": "In our tests of r²SCAN on nine mostly stiff crystals without moments, the gap's dE/d ln V was on average 1.0 eV from the measured one and its dE/dP 7 meV per GPa, though a soft crystal's error per GPa can be many times that."}, "notes": ["The remaining notes are on the crystal's structure and ground state.", "The gap of a halide in r²SCAN is typically 25 to 35% too narrow, by our tests."], "structure": {"cell": {"a": 7.921, "b": 7.587, "c": 6.605}, "sites": [["Rb", "2e", 0.25, 0, 0.0145], ["Sc", "2b", 0, 0.5, 0], ["Sc", "4h", 0, 0.2299, 0.5], ["F", "2d", 0, 0.5, 0.5], ["F", "2f", 0.25, 0.5, 0.0745], ["F", "4i", 0.0215, 0, 0.677], ["F", "4k", 0.25, 0.2193, 0.4381], ["F", "8l", 0.0467, 0.3044, 0.8024]], "relaxed_in": "r²SCAN", "starting_structure": "a calculated one from the Materials Cloud three-dimensional crystals database, as copied in the data set Massive Atomic Diversity"}, "values": {"gap_slope_with_pressure_meV_per_GPa": 88.2, "gap_slope_with_log_volume_eV": -3.56, "least_direct_gap_slope_with_log_volume_eV": -3.05, "hydrostatic_bulk_modulus_GPa": 40.4}, "ground_state": {"method": "r²SCAN", "program": "dft", "energy_above_hull_meV_per_atom": 2, "band_gap_eV": 6.39, "magnetic_order": "none"}, "notes_on_the_results": {"notes": ["With 2% less and more volume (steps of 0.02 in ln V), and the shape and atoms relaxed, the pressure changes by +0.87 and −0.75 GPa, which is a bulk modulus of 40.4 GPa. Each 1% of volume changes a by 0.42%, b by 0.10% and c by 0.48%.", "The r²SCAN gap changes by +71 meV when squeezed and by −71 meV when stretched, so dE/d ln V is −3.56 eV and dE/dP is 88.2 meV per GPa.", "The least direct gap changes by +58 meV when squeezed and by −64 meV when stretched, so its dE/d ln V is −3.05 eV and its dE/dP is 75.6 meV per GPa."]}, "run_times": {"this_property": ["r²SCAN relaxation in a fixed cell, 6 runs (28 atoms, 96 k-points): from 13 s (1 step) to 46 s (4 steps) on 16 vCPUs, summing to 2.8 min.", "r²SCAN single point with band energies, 3 runs (28 atoms, bands at 31 k-points): from 9 s (24 k-points) to 11 s (36 k-points) on 16 vCPUs, summing to 30 s.", "Together these used 53 vCPU-minutes."]}}